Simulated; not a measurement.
{"series": "Capture at the levels of Ge_Al–Mg_Al in α-Al₂O₃", "what_changes": "the charge", "about": "These values are gathered from the members' own records, and the series may have further members that aren't given here. A pair of members is compared in the methods that have both. The methods disagree on it if two put it in opposite orders, each by more than any stated margin, and it's otherwise too close to tell if one is within that margin. Signs are counted likewise. A percentage is null where the mean size is within the margin. Agreement between methods doesn't show that they're right.", "quantities": [{"quantity": "the level above the valence band, in eV", "methods_and_checks": ["DFT, in supercells of 120 to 224 sites, with the screened hybrid HSE06, r²SCAN with 1/ε∞ of exact exchange (DD-r²SCAN), the middle-range hybrid HISS and plain r²SCAN. Each has its own band edges and its own curves, along the line between the two charges' minima. A small v is a vacancy. HSE06's levels passed their lab check, missing 55 measured ones, mostly in Si, Ge and GaN, by 0.13 eV on average (10% of the gap), while HISS's and r²SCAN's failed it. HSE06's differences within a host missed by 0.14 eV, nearly their own mean size, its only three in oxides were about 0.4 eV too shallow, and no gate oxide or silicon nitride was checked."], "members": [{"member": "(+1/0)", "DD-r²SCAN": 1.22, "HISS": 0.68}, {"member": "(0/-1)", "note": "-1 is never the stable charge.", "HSE06": 6.48, "DD-r²SCAN": 7.7, "HISS": 7.3, "r²SCAN": 5.62}, {"member": "(-1/-2)", "note": "-1 is never the stable charge. Its own record has further notes.", "HSE06": 5.66, "DD-r²SCAN": 6.82, "HISS": 6.31, "r²SCAN": 4.92}, {"member": "(-2/-3)", "note": "Its own record has further notes. It's outside the gap in r²SCAN.", "HSE06": 8.05, "DD-r²SCAN": 9.02, "HISS": 8.69, "r²SCAN": 7.22}]}, {"quantity": "the mean of the two charges' relaxation energies, in eV", "methods_and_checks": ["DFT, in supercells of 120 to 224 sites, with the screened hybrid HSE06, r²SCAN with 1/ε∞ of exact exchange (DD-r²SCAN), the middle-range hybrid HISS and plain r²SCAN. Each has its own band edges and its own curves, along the line between the two charges' minima. A small v is a vacancy. These missed their lab check: 20 in HSE06, mostly in GaN, were too large by 0.17 eV on average (53% of their mean), as an offset and not a factor, though changes within a host were good to 28%."], "members": [{"member": "(+1/0)", "note": "HSE06's, DD-r²SCAN's and HISS's rest on an extended curve.", "HSE06": 1.3, "DD-r²SCAN": 1.66, "HISS": 1.63}, {"member": "(0/-1)", "note": "-1 is never the stable charge. HSE06's and r²SCAN's rest on an extended curve.", "HSE06": 2.04, "DD-r²SCAN": 2.27, "HISS": 2.27, "r²SCAN": 1.97}, {"member": "(-1/-2)", "note": "-1 is never the stable charge. Its own record has further notes.", "HSE06": 1.73, "DD-r²SCAN": 1.86, "HISS": 1.89, "r²SCAN": 1.66}, {"member": "(-2/-3)", "note": "Its own record has further notes. HSE06's, HISS's and r²SCAN's rest on an extended curve.", "HSE06": 1.8, "DD-r²SCAN": 1.98, "HISS": 1.96, "r²SCAN": 1.79}], "agreement": {"margin": 0.03, "all methods": {"on_each_member's_sign": {"agree": 4, "disagree": 0}, "on_each_pair's_order": {"agree": 6, "disagree": 0}}, "DD-r²SCAN against HSE06": {"on_each_member's_sign": {"agree": 4, "disagree": 0}, "on_each_pair's_order": {"agree": 6, "disagree": 0}, "mean_difference": 0.225, "mean_absolute_difference_as_percent_of_the_mean_size": 13.1, "mean_absolute_difference_in_changes_between_members_as_percent_of_their_mean_size": 32.3}, "HISS against HSE06": {"on_each_member's_sign": {"agree": 4, "disagree": 0}, "on_each_pair's_order": {"agree": 6, "disagree": 0}, "mean_difference": 0.22, "mean_absolute_difference_as_percent_of_the_mean_size": 12.8, "mean_absolute_difference_in_changes_between_members_as_percent_of_their_mean_size": 25.3}, "r²SCAN against HSE06": {"on_each_member's_sign": {"disagree": 0}, "on_each_pair's_order": {"disagree": 0}, "mean_difference": -0.05, "mean_absolute_difference_as_percent_of_the_mean_size": 2.7, "mean_absolute_difference_in_changes_between_members_as_percent_of_their_mean_size": 19.4}}}, {"quantity": "the classical barrier to capturing an electron, in eV, where the level is in the gap and the curves give one under 2.5", "methods_and_checks": ["DFT, in supercells of 120 to 224 sites, with the screened hybrid HSE06, r²SCAN with 1/ε∞ of exact exchange (DD-r²SCAN), the middle-range hybrid HISS and plain r²SCAN. Each has its own band edges and its own curves, along the line between the two charges' minima. A small v is a vacancy. These missed their lab check: half of 16 in HSE06 were 0.12 to 2.3 eV where the measured activation energy is under 0.09, so a high one doesn't show that the real capture is slow."], "members": [{"member": "(+1/0)", "note": "HSE06's is over 2.5."}, {"member": "(0/-1)", "note": "-1 is never the stable charge. HSE06's, DD-r²SCAN's and r²SCAN's rest on an extended curve.", "HSE06": 0.02, "DD-r²SCAN": 0.01, "HISS": 0.0, "r²SCAN": 0.02}, {"member": "(-1/-2)", "note": "-1 is never the stable charge. Its own record has further notes.", "HSE06": 0.07, "r²SCAN": 0.04}, {"member": "(-2/-3)", "note": "Its own record has further notes."}]}, {"quantity": "the classical barrier to capturing a hole, in eV, where the level is in the gap and the curves give one under 2.5", "methods_and_checks": ["DFT, in supercells of 120 to 224 sites, with the screened hybrid HSE06, r²SCAN with 1/ε∞ of exact exchange (DD-r²SCAN), the middle-range hybrid HISS and plain r²SCAN. Each has its own band edges and its own curves, along the line between the two charges' minima. A small v is a vacancy. These missed their lab check: half of 16 in HSE06 were 0.12 to 2.3 eV where the measured activation energy is under 0.09, so a high one doesn't show that the real capture is slow."], "members": [{"member": "(+1/0)", "note": "HSE06's and DD-r²SCAN's rest on an extended curve.", "DD-r²SCAN": 0.02}, {"member": "(0/-1)", "note": "-1 is never the stable charge. HSE06's is over 2.5."}, {"member": "(-1/-2)", "note": "-1 is never the stable charge. Its own record has further notes. HSE06's is over 2.5."}, {"member": "(-2/-3)", "note": "Its own record has further notes. HSE06's is over 2.5."}]}]}